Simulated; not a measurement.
{"formula": "TeSO5", "space_group": "P-1", "property": "effective masses", "method": {"name": "r²SCAN+rVV10 without spin–orbit coupling or phonons, as the bare bands' conductivity masses, averaged over each edge's carriers at 300 K", "program": "The DFT code and BoltzTraP2 26.3.1"}, "notes": ["A carrier's mass is the harmonic mean over directions.", "The distance to the next band is the least at one k-point, among the states within 0.1 eV of the edge.", "A density-of-states mass gives the effective density of states at 300 K, and can lie under the conductivity mass where a band isn't parabolic.", "Spin–orbit coupling on its heavy atoms can change the masses markedly.", "Coordinates of k are in the reciprocal axes of the conventional cell.", "The remaining notes are on the crystal's structure and ground state.", "The gap in r²SCAN+rVV10 is typically 20 to 30% too narrow, by our tests.", "With spin–orbit coupling a gap in r²SCAN+rVV10 is usually too narrow, so it needn't be nearer the real one than the gap without."], "caution": "Some of these results are doubtful; see the notes after them.", "structure": {"cell": {"a": 8.175, "b": 8.328, "c": 11.792, "alpha": 82.3, "beta": 71.02, "gamma": 81.26}, "sites": [["Te", "2i", 0.0516, 0.2233, 0.2242], ["Te", "2i", 0.0714, 0.8195, 0.1577], ["Te", "2i", 0.4039, 0.2533, 0.3458], ["Te", "2i", 0.4321, 0.6904, 0.2626], ["S", "2i", 0.1869, 0.3448, 0.601], ["S", "2i", 0.2234, 0.8304, 0.5237], ["S", "2i", 0.2468, 0.388, 0.9565], ["S", "2i", 0.3087, 0.8962, 0.8799], ["O", "2i", 0.0293, 0.8614, 0.5887], ["O", "2i", 0.0819, 0.4856, 0.6545], ["O", "2i", 0.1108, 0.1892, 0.6717], ["O", "2i", 0.1246, 0.9221, 0.8781], ["O", "2i", 0.1403, -0.0041, 0.2154], ["O", "2i", 0.1725, 0.3394, 0.4757], ["O", "2i", 0.1711, 0.5264, 0.0252], ["O", "2i", 0.1991, 0.2313, 0.0376], ["O", "2i", 0.2009, 0.3832, 0.8478], ["O", "2i", 0.2284, 0.6719, 0.2203], ["O", "2i", 0.2583, 0.2749, 0.2438], ["O", "2i", 0.2417, 0.7012, 0.4413], ["O", "2i", 0.2905, 0.9751, 0.4521], ["O", "2i", 0.304, 0.878, 0.0087], ["O", "2i", 0.3024, 0.769, 0.6184], ["O", "2i", 0.3727, 0.3243, 0.5869], ["O", "2i", 0.3914, 0.7377, 0.8286], ["O", "2i", 0.4085, 0.0259, 0.8118], ["O", "2i", 0.446, 0.3749, 0.917], ["O", "2i", 0.4547, 0.4713, 0.3196]], "relaxed_in": "r²SCAN+rVV10", "starting_structure": "a calculated one from the Materials Project"}, "values": {"electron_mass_mₑ": 6.5, "electron_masses_by_direction_mₑ": {"at 13° from the normal to the ac plane": 4.0, "at 13° from a": 8.1, "at 13° from the normal to the ab plane": 12}, "electron_mass_within_layers_mₑ": 6.2, "electron_density_of_states_mass_mₑ": 6.9, "effective_density_of_conduction_states_at_300_K_per_cm3": 4.5e+20, "conduction_bottom_at": "near k = (0.23, 0.31, −0.19)", "distance_to_the_next_conduction_band_eV": 0.0, "hole_mass_mₑ": 8.6, "hole_masses_by_direction_mₑ": {"at 18° from [1−1−1]": 5.4, "at 8° from [110]": 11, "at 13° from [01−1]": 14}, "hole_mass_within_layers_mₑ": 7.7, "hole_density_of_states_mass_mₑ": 5.8, "effective_density_of_valence_states_at_300_K_per_cm3": 3.5e+20, "valence_top_at": "zone-boundary point k = (0.5, 0, 0.5)", "distance_to_the_next_valence_band_eV": 0.01}, "ground_state": {"method": "r²SCAN+rVV10", "program": "dft", "energy_above_hull_meV_per_atom": 0, "magnetic_order": "none"}, "notes_on_the_results": {"notes": ["The remaining notes are on the crystal's structure and ground state.", "The ground state's band edges weren't searched for again with spin–orbit coupling, so its gap with that may be too wide."], "on_the_method": {"known_error": "We have no test on bands as narrow as its electrons' and holes', whose masses depend strongly on the functional, and whose real carriers often hop as small polarons."}}, "run_times": {"this_property": ["r²SCAN+rVV10 single point with band energies, 5 runs (56 atoms, 18 k-points): from 15 s (bands at 1 k-point) to 2.4 min (bands at 320 k-points) on 16 vCPUs (AMD EPYC), summing to 7.2 min.", "BoltzTraP2, band interpolation and Boltzmann transport (56 atoms, 19 bands, 278 irreducible k-points): 5 s on 4 vCPUs (AMD EPYC).", "Together these used 1.9 vCPU-hours."]}}